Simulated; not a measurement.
{"formula": "BaCuSi2P3", "space_group": "P2_1/m", "property": "electric field gradients and quadrupole couplings", "method": {"name": "r²SCAN", "program": "dft", "known_error": "In our tests on 74 crystals, 83 quadrupole couplings of various elements lay typically 10% from the measured ones, and within 25% four times in five, though small ones can be far off."}, "notes": ["The gradients are for atoms at rest. Vzz is the tensor's principal value of largest size. A coupling is the size of eQVzz/h, for the isotope's tabulated quadrupole moment Q (Stone, IAEA, INDC(NDS)-0833, 2021). A site's number counts its element's sites in the structure's order."], "caution": "Some of these results are doubtful; see the notes after them.", "values": {"sites": {"Ba": {"Vzz_1e21_V_per_m2": -3.08, "asymmetry": 0.02, "isotope": "137Ba", "quadrupole_coupling_size_MHz": 17.6, "highest_NQR_line_MHz": 8.8}, "Cu": {"Vzz_1e21_V_per_m2": 9.15, "asymmetry": 0.11, "Vzz_axis": "at 84° to its shortest bond (to P)", "isotope": "63Cu", "quadrupole_coupling_size_MHz": 48.7, "highest_NQR_line_MHz": 24.4}, "Si": {"Vzz_1e21_V_per_m2": -1.88, "asymmetry": 0.36}, "P1": {"Vzz_1e21_V_per_m2": -4.83, "asymmetry": 0.65}, "P2": {"Vzz_1e21_V_per_m2": 4.38, "asymmetry": 0.9}}}, "structure": {"cell": {"a": 4.555, "b": 10.197, "c": 6.967, "beta": 109.19}, "sites": [["Ba", "2e", 0.2214, 0.25, 0.0086], ["Cu", "2e", 0.4155, 0.25, 0.5961], ["Si", "4f", 0.2312, 0.5591, 0.5275], ["P", "2e", 0.9151, 0.25, 0.3684], ["P", "4f", 0.3785, 0.5539, 0.2465]], "relaxed_in": "r²SCAN", "starting_structure": "a calculated one from the Open Quantum Materials Database"}, "ground_state": {"method": "r²SCAN", "program": "dft", "energy_above_hull_meV_per_atom": 9, "magnetic_order": "none"}, "notes_on_the_results": {"notes": ["By Löwdin's projections, Cu's d orbitals hold 9.76 electrons, and dxy + dx²−y² − (dxz + dyz)/2 − dz² is −0.03, with z along the axis of Vzz. These counts move charge from anions to cations, so they compare only between sites with like neighbours, and to about 0.03 electron. A positive imbalance makes Vzz more positive, but uneven p orbitals, which aren't counted, often outweigh it.", "Where the asymmetry is near 1, Vzz's sign and axis say little.", "The remaining notes are on the crystal's structure and ground state.", "At its size, the gap in r²SCAN is typically 20 to 40% too narrow, by our tests, and can be under half the real one."]}, "run_times": {"this_property": ["r²SCAN single point with electric field gradients (14 atoms, 144 k-points): 6 s on 16 vCPUs (AMD EPYC).", "r²SCAN single point (14 atoms, 144 k-points): 10 s on 16 vCPUs (AMD EPYC).", "Together these used 4.3 vCPU-minutes."]}}